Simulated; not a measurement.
{"material": "amorphous SiO₂/largely crystalline HfO₂ with an oxide layer of 75% Li and 25% Na", "family": "dipole layers between amorphous silica and largely crystalline hafnia", "design": {"dopant": "Li", "codopant": "Na", "share": 25}, "added_cations_1e14_per_cm2": {"Li": 5.44, "Na": 1.81}, "method": "Learned potentials made this structure. NEP89 quenched the two films, and PET-MAD relaxed them, and then, with every mass set to 25 u, melted the middle of the stack at 5000 K, held it at 3200 K for 4.5 ps, cooled it to 1400 K in 9 ps and then to 100 K, and relaxed it. r²SCAN at 500 eV (PAW, Γ point, dipole correction) then relaxed it for up to 12 steps, towards 0.12 eV/Å. Atoms tagged 0 stayed where the potentials put them, and those tagged 2 moved as one body. The undoped stacks' and crystalline oxides' values were calculated beforehand in the DFT code, with the same PAW files. A threshold shift is the vacuum step of a blank, which is the same stack with a layer of HfO₂, less this stack's.", "check_against_measurements": "This method missed its check: for six elements, differences between mean shifts were 0.32 V off, where 0.25 was allowed and predicting no change gives 0.44. That supports a large change's direction, and not its size. The other quantities are unchecked. No measured shift was compared for Li. No measured shift was compared for Na.", "limits": "There is no silicon channel, gate metal or fixed charge, and the layer was put at the interface by hand. The potentials have no explicit long-range electrostatics. PET-MAD's energies favour large dipoles more than r²SCAN's do, so it probably exaggerates differences between layers. The slab's free faces can set its gap. The melt's height is fixed by an assumed volume for each oxide, which the added thickness mostly repeats.", "note": "This is one small glass. Its step scatters from glass to glass by 0.6 to 1.2 V, depending on the layer, so only the mean of many is a prediction. A state's shares are as the DFT code divides it among the atoms, and another division would give other shares.", "zero_of_the_shifts": "The blank only adds HfO₂ to HfO₂, which should shift nothing, yet its vacuum step lies 0.26 ± 0.05 V from that of the stack with no layer, for an unknown cause. So the zero of these shifts is unsure by about that much, and those from the blank were mostly more negative than the measured ones.", "threshold_shift_of_all_cells_V": {"mean": -1.028, "standard_error": 0.078, "cells": 127, "mean_from_the_stack_with_no_layer": -0.762}, "r2SCAN": {"vacuum_step_hafnia_less_silica_eV": -0.957, "slab_gap_eV": 3.763, "highest_filled_state_shares": {"O": 0.92, "Si": 0.06, "Hf": 0.0, "Li": 0.02, "Na": 0.0}, "lowest_empty_state_shares": {"O": 0.44, "Si": 0.01, "Hf": 0.55, "Li": 0.0, "Na": 0.0}, "threshold_shift_V": 0.503, "largest_force_left_eV_per_angstrom": 0.086, "dopants": {"Li": {"effective_coordination_number": 2.65, "oxygen_bond_angstrom": 1.91, "share_of_its_oxygens_on_Si": 0.71, "share_of_its_oxygens_on_Hf": 0.57}, "Na": {"effective_coordination_number": 4.18, "oxygen_bond_angstrom": 2.403, "share_of_its_oxygens_on_Si": 0.67, "share_of_its_oxygens_on_Hf": 0.67}}, "Si_O_Si_bridges": 39, "oxygens_on_one_Si": 18, "O_O_bonds": 0}, "structure_from_the_learned_potentials": {"cell_angstrom": [10.5, 10.5, 28.0], "elements": "O O Si Si Si O O O Si O O Si O O Si O Si O Si Si O O O O O Si O Si O O O O Si O Si Si O O Si O O O O Si O O O O O O Si O O Si O O O O O O Si O Si O Si Si O O O Si Si O O O O O O O Hf O O Hf O Hf O Hf Hf O Hf O Hf Hf O O Hf O O O Hf O O O O O O Hf O O Hf O O Hf O O Hf O Hf O Hf O Hf Hf Hf O Hf O Hf O O O Hf O O O O O O O O O Hf O O Hf Li Li O Li O Li Na O Li O Na Li", "tags": "111000111001100110111010000111100000001000100111101011110011111010111000221111211121221112211211222122211221112111112111122122111212121122111112111111111111", "positions_angstrom": [[8.454, 2.881, 11.056], [0.669, 2.784, 10.263], [9.899, 6.064, 12.479], [5.177, 0.056, 6.945], [10.236, 8.836, 7.331], [8.065, 0.122, 8.644], [2.816, 2.22, 12.408], [3.903, 0.448, 10.644], [9.285, 1.525, 17.459], [1.141, 4.42, 7.724], [4.697, 5.555, 5.764], [10.067, 3.122, 11.321], [9.786, 0.281, 10.867], [2.021, 5.082, 5.36], [1.091, 3.98, 6.158], [7.435, 6.471, 17.536], [7.305, 2.08, 11.905], [6.965, 6.523, 6.908], [8.984, 9.908, 9.763], [4.727, 4.066, 9.345], [1.31, 6.284, 9.612], [5.476, 10.496, 8.508], [8.104, 6.742, 9.303], [4.266, 1.364, 6.546], [8.49, 2.088, 6.915], [3.159, 6.142, 5.89], [2.283, 10.496, 5.574], [5.171, 1.002, 9.775], [0.634, 7.148, 12.378], [4.418, 3.885, 14.141], [3.647, 6.446, 11.854], [9.384, 10.019, 6.535], [2.674, 8.983, 6.088], [4.204, 9.258, 6.665], [2.622, 1.268, 6.558], [8.585, 3.684, 6.571], [8.774, 4.814, 7.752], [2.877, 6.382, 7.477], [3.244, 0.661, 12.12], [6.706, 0.15, 6.338], [2.934, 7.616, 5.206], [1.292, 8.655, 6.919], [6.341, 1.284, 10.883], [8.154, 0.487, 7.066], [1.854, 2.555, 5.979], [7.993, 8.969, 10.614], [3.124, 4.361, 9.274], [8.054, 0.905, 12.783], [5.297, 4.643, 10.738], [9.471, 7.399, 7.138], [5.947, 4.299, 13.878], [7.084, 4.106, 5.98], [6.098, 7.185, 10.973], [9.638, 0.621, 12.47], [10.31, 2.115, 12.676], [4.333, 0.267, 13.325], [10.009, 3.853, 5.725], [5.543, 4.683, 8.128], [0.339, 7.741, 15.016], [8.582, 6.813, 11.876], [7.658, 7.386, 10.686], [5.971, 5.675, 13.031], [3.624, 10.408, 14.733], [2.164, 1.002, 8.118], [5.133, 6.032, 11.652], [2.068, 5.464, 8.54], [10.266, 4.666, 11.769], [4.839, 2.47, 9.224], [9.448, 5.724, 13.98], [8.352, 6.4, 7.77], [6.032, 5.204, 6.654], [10.206, 9.215, 8.911], [9.379, 3.249, 21.149], [1.873, 10.109, 20.531], [9.704, 1.663, 19.121], [0.179, 2.192, 16.986], [10.028, 6.759, 17.259], [2.567, 1.1, 15.106], [3.315, 8.51, 20.979], [4.818, 6.744, 17.031], [5.291, 9.1, 18.099], [1.058, 6.622, 18.597], [9.957, 8.593, 22.794], [5.926, 3.681, 19.857], [1.903, 1.514, 22.456], [3.084, 1.473, 20.793], [8.781, 8.313, 17.445], [5.066, 5.703, 19.922], [7.548, 4.35, 17.135], [4.132, 3.291, 20.945], [8.69, 1.33, 20.945], [0.644, 10.385, 18.808], [5.372, 4.057, 17.916], [6.814, 4.665, 21.69], [5.906, 10.307, 19.844], [1.432, 4.468, 14.462], [9.77, 6.943, 20.908], [7.216, 7.656, 22.72], [5.941, 6.529, 21.769], [4.563, 10.452, 16.079], [9.884, 10.084, 20.654], [1.508, 3.465, 20.656], [1.984, 8.561, 22.609], [7.62, 8.901, 19.043], [2.938, 8.932, 14.838], [0.63, 6.836, 22.369], [1.727, 6.725, 20.67], [2.048, 1.729, 18.922], [6.03, 7.241, 18.756], [2.675, 4.949, 18.978], [1.896, 4.94, 22.678], [3.354, 1.311, 17.318], [7.581, 8.598, 15.943], [4.57, 1.166, 18.894], [1.199, 8.664, 13.572], [7.424, 6.771, 20.324], [8.723, 5.153, 20.91], [9.266, 4.493, 16.292], [0.774, 3.476, 18.582], [7.912, 2.206, 17.042], [3.574, 5.03, 17.226], [3.027, 5.086, 20.97], [0.515, 3.298, 22.35], [2.313, 6.828, 16.863], [8.386, 8.452, 21.316], [9.899, 1.332, 22.637], [3.503, 8.463, 17.119], [10.325, 5.04, 19.339], [10.114, 9.922, 13.414], [7.383, 10.246, 21.313], [2.693, 3.037, 14.329], [9.92, 5.123, 22.69], [3.025, 8.012, 19.032], [5.4, 8.301, 20.532], [7.739, 4.264, 19.2], [1.304, 4.716, 17.132], [3.945, 6.676, 22.031], [4.311, 10.433, 21.217], [6.704, 3.091, 13.036], [0.243, 8.506, 18.713], [0.223, 5.739, 15.598], [6.809, 1.801, 20.122], [3.266, 3.142, 16.461], [0.691, 10.182, 22.243], [1.569, 10.472, 9.479], [2.055, 6.768, 11.128], [2.059, 10.088, 12.255], [2.25, 3.571, 10.977], [9.476, 10.39, 17.365], [1.432, 2.629, 8.678], [8.527, 8.304, 13.96], [2.23, 10.099, 17.486], [6.32, 9.853, 16.489], [6.659, 4.609, 15.293], [9.026, 3.354, 14.36], [6.556, 6.844, 15.855]]}, "structure_after_r2SCAN": {"cell_angstrom": [10.5, 10.5, 28.0], "elements": "O O Si Si Si O O O Si O O Si O O Si O Si O Si Si O O O O O Si O Si O O O O Si O Si Si O O Si O O O O Si O O O O O O Si O O Si O O O O O O Si O Si O Si Si O O O Si Si O O O O O O O Hf O O Hf O Hf O Hf Hf O Hf O Hf Hf O O Hf O O O Hf O O O O O O Hf O O Hf O O Hf O O Hf O Hf O Hf O Hf Hf Hf O Hf O Hf O O O Hf O O O O O O O O O Hf O O Hf Li Li O Li O Li Na O Li O Na Li", "tags": "111000111001100110111010000111100000001000100111101011110011111010111000221111211121221112211211222122211221112111112111122122111212121122111112111111111111", "positions_angstrom": [[8.45, 2.765, 11.056], [0.674, 2.603, 10.254], [9.91, 5.91, 12.446], [5.177, 0.056, 6.945], [10.236, 8.836, 7.331], [8.065, 0.122, 8.644], [2.83, 1.975, 12.436], [3.886, 0.331, 10.622], [9.297, 1.204, 17.422], [1.141, 4.42, 7.724], [4.697, 5.555, 5.764], [10.072, 2.99, 11.305], [9.764, 0.215, 10.886], [2.021, 5.082, 5.36], [1.091, 3.98, 6.158], [7.436, 6.147, 17.518], [7.292, 1.97, 11.896], [6.965, 6.523, 6.908], [8.967, 9.871, 9.76], [4.72, 4.061, 9.35], [1.295, 6.301, 9.587], [5.476, 10.496, 8.508], [8.071, 6.71, 9.298], [4.266, 1.364, 6.546], [8.49, 2.088, 6.915], [3.159, 6.142, 5.89], [2.283, 10.496, 5.574], [5.14, 0.958, 9.787], [0.651, 6.983, 12.402], [4.365, 3.718, 14.159], [3.652, 6.462, 11.906], [9.384, 10.019, 6.535], [2.674, 8.983, 6.088], [4.204, 9.258, 6.665], [2.622, 1.268, 6.558], [8.585, 3.684, 6.571], [8.774, 4.814, 7.752], [2.877, 6.382, 7.477], [3.248, 0.422, 12.121], [6.706, 0.15, 6.338], [2.934, 7.616, 5.206], [1.292, 8.655, 6.919], [6.329, 1.175, 10.883], [8.154, 0.487, 7.066], [1.854, 2.555, 5.979], [7.996, 8.911, 10.608], [3.12, 4.36, 9.263], [8.045, 0.821, 12.804], [5.278, 4.634, 10.746], [9.471, 7.399, 7.138], [5.889, 4.146, 13.878], [7.084, 4.106, 5.98], [6.123, 7.134, 11.061], [9.626, 0.513, 12.493], [10.309, 2.007, 12.681], [4.347, -0.017, 13.301], [10.009, 3.853, 5.725], [5.543, 4.683, 8.128], [0.24, 7.551, 15.025], [8.611, 6.717, 11.864], [7.666, 7.326, 10.705], [5.916, 5.555, 13.086], [3.626, 10.114, 14.704], [2.164, 1.002, 8.118], [5.12, 5.993, 11.7], [2.068, 5.464, 8.54], [10.282, 4.552, 11.668], [4.803, 2.453, 9.294], [9.453, 5.488, 13.926], [8.352, 6.4, 7.77], [6.032, 5.204, 6.654], [10.206, 9.215, 8.911], [9.382, 2.904, 21.117], [1.876, 9.764, 20.499], [9.705, 1.329, 19.085], [0.192, 1.873, 16.953], [10.018, 6.428, 17.248], [2.556, 0.794, 15.065], [3.319, 8.165, 20.947], [4.811, 6.416, 17.012], [5.293, 8.773, 18.067], [1.051, 6.276, 18.568], [9.961, 8.248, 22.762], [5.928, 3.333, 19.824], [1.907, 1.17, 22.424], [3.088, 1.128, 20.761], [8.779, 7.993, 17.4], [5.068, 5.364, 19.898], [7.554, 4.048, 17.11], [4.136, 2.946, 20.913], [8.694, 0.985, 20.913], [0.644, 10.037, 18.775], [5.358, 3.725, 17.892], [6.818, 4.32, 21.658], [5.913, 9.965, 19.822], [1.431, 4.21, 14.452], [9.773, 6.598, 20.876], [7.22, 7.311, 22.688], [5.944, 6.184, 21.737], [4.56, 10.138, 16.049], [9.887, 9.739, 20.622], [1.512, 3.12, 20.624], [1.988, 8.216, 22.577], [7.619, 8.573, 19.008], [2.923, 8.645, 14.807], [0.633, 6.491, 22.337], [1.73, 6.38, 20.638], [2.05, 1.395, 18.894], [6.021, 6.903, 18.731], [2.684, 4.613, 18.933], [1.9, 4.595, 22.646], [3.357, 0.979, 17.304], [7.558, 8.282, 15.925], [4.568, 0.831, 18.874], [1.148, 8.485, 13.611], [7.426, 6.439, 20.29], [8.727, 4.808, 20.878], [9.254, 4.202, 16.23], [0.795, 3.143, 18.547], [7.926, 1.9, 17.015], [3.565, 4.716, 17.179], [3.03, 4.741, 20.938], [0.519, 2.953, 22.318], [2.3, 6.518, 16.817], [8.39, 8.108, 21.284], [9.903, 0.988, 22.605], [3.507, 8.141, 17.093], [10.327, 4.686, 19.317], [10.097, 9.805, 13.426], [7.386, 9.901, 21.281], [2.679, 2.776, 14.351], [9.923, 4.778, 22.658], [3.04, 7.676, 19.001], [5.404, 7.956, 20.5], [7.735, 3.925, 19.166], [1.273, 4.425, 17.11], [3.949, 6.331, 21.999], [4.315, 10.089, 21.185], [6.643, 2.973, 12.996], [0.251, 8.169, 18.692], [0.201, 5.477, 15.565], [6.814, 1.458, 20.094], [3.248, 2.812, 16.45], [0.695, 9.838, 22.211], [1.549, 10.485, 9.499], [2.076, 6.733, 11.111], [2.06, 9.849, 12.238], [2.302, 3.284, 10.96], [9.48, 10.066, 17.326], [1.344, 2.604, 8.618], [8.475, 8.148, 13.927], [2.234, 9.768, 17.464], [6.302, 9.525, 16.486], [6.634, 4.382, 15.286], [8.931, 3.158, 14.289], [6.558, 6.527, 15.823]]}, "run_times": ["melt and quench of 2 cells with the learned potential PET-MAD, 64 runs (156 atoms): 2,222 to 4,991 s each on 4 vCPUs (AMD EPYC, Intel Xeon).", "r²SCAN relaxation, 127 runs (156 atoms): 95 to 758 s each on 16 vCPUs (AMD EPYC, Intel Xeon).", "HSE06 single point, 4 runs (156 atoms): 324 to 595 s each on 16 vCPUs (AMD EPYC, Intel Xeon)."]}